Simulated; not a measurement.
{"formula": "CsCe2CuS4", "space_group": "Cmcm", "property": "orbital make-up of the electronic states", "method": {"name": "r²SCAN+rVV10, with Löwdin's projections of the states", "program": "our DFT code", "known_error": "In our tests on 61 crystals, our DFT code and VASP agreed within 0.05 eV on a centre and 1 point on a share nine times in ten, but another choice of orbitals often changes a share by 10 to 60% of itself, and typically moves a centre by 0.1 eV, or by 0.3 for an early metal's d and 0.7 for a metal's p."}, "notes": ["Our DFT code projects the states on free atoms' orbitals, made orthogonal by Löwdin's method, and our own script averages over energy, so counts and shares are approximate.", "A shell's centre is the mean energy of the middle 80% of its filled states, over all its element's atoms, and its marks are the means around their 10% and 90% points. Its count includes its share of the bonds, so a formally empty shell has one too.", "Energies are from the valence-band top, and states are counted down to −12 eV, or −17 for Cs 5p, Ce 5d and S 3p. A shell may have gaps between its marks, so its centre is a mean and needn't be a level. Weight in a distant band can pull a mark far out, and the centre too.", "The shares of the highest filled and the lowest empty state are means over any states that are degenerate with them. Those within 0.3 eV can differ, since a flatter band nearby can outweigh that state.", "The rest of the states lies in shells that aren't named, such as most elements' outer s, or in no orbital, as between the atoms. Most metals' empty p shells aren't projected on, so their neighbours' counts and shares take in part of that weight.", "The empty d shell of Cs isn't projected on, so the other atoms' shares take in part of that weight.", "The d shell of Ce is wide enough to take in part of the neighbours' states, so its weight in the filled states can be too high.", "These states are calculated without spin–orbit coupling, which would split Ce 4f and Cs 5p.", "The remaining notes are on the crystal's structure and ground state.", "r²SCAN leaves the 4f electron of trivalent Ce at the Fermi level, which can make an insulator a metal. A partly filled 4f shell has several states in r²SCAN, and a calculation can end in one that is up to 0.1 eV per atom above the lowest.", "Beside the open 4f shell of trivalent Ce, Eu or Yb, the gap in r²SCAN+rVV10 usually opens at the 4f levels, and was 4 to 8 times too narrow in our tests on five oxides.", "r²SCAN+rVV10 can choose the wrong magnetic order, or give one to a crystal that really has none."], "caution": "The crystal's structure or ground state is in some doubt; see the notes after the results.", "structure": {"cell": {"a": 4.126, "b": 14.438, "c": 14.072}, "sites": [["Cs", "4c", 0, 0.1024, 0.25], ["Ce", "8f", 0, 0.3656, 0.059], ["Cu", "4c", 0, 0.8308, 0.25], ["S", "4a", 0, 0, 0], ["S", "4c", 0, 0.4144, 0.25], ["S", "8f", 0, 0.2574, 0.6112]], "relaxed_in": "r²SCAN+rVV10", "starting_structure": "a calculated one, made by putting other elements into a structure from the Materials Project or the Crystallography Open Database and relaxing it with the learned potential PET-OMat"}, "values": {"filled_shells": {"Cs 5p": {"electrons_per_atom": 6.0, "centre_eV": -8.91, "lower_mark_eV": -9.2, "upper_mark_eV": -8.2}, "Ce 5d": {"electrons_per_atom": 1.8, "centre_eV": null, "lower_mark_eV": null, "upper_mark_eV": -2.2}, "Ce 4f": {"electrons_per_atom": 1.2, "centre_eV": -0.29, "lower_mark_eV": -2.6, "upper_mark_eV": 0.0}, "Cu 3d": {"electrons_per_atom": 9.7, "centre_eV": -2.51, "lower_mark_eV": -4.1, "upper_mark_eV": -1.4}, "S 3p": {"electrons_per_atom": 4.8, "centre_eV": -3.48, "lower_mark_eV": -4.8, "upper_mark_eV": -1.9}}, "shares_within_0.3_eV_of_the_valence_band_top_percent": {"Ce 4f": 98}, "shares_within_0.3_eV_of_the_conduction_band_bottom_percent": {"Ce 5d": 61, "Ce 4f": 26, "S 3p": 5, "Cu 3d": 1, "the rest": 7}, "shares_of_the_highest_filled_state_percent": {"Ce 4f": 100}, "shares_of_the_lowest_empty_state_percent": {"Ce 5d": 68, "Ce 4f": 15, "S 3p": 6, "Cu 3d": 2, "the rest": 9}, "other_spins_edge_below_the_valence_band_top_eV": 0.02, "other_spins_edge_above_the_conduction_band_bottom_eV": 0.11, "top_and_bottom_have_opposite_spins": false}, "ground_state": {"method": "r²SCAN+rVV10", "program": "our DFT code", "energy_above_hull_meV_per_atom": 0, "magnetic_order": "ferrimagnetic", "kind_of_order_is_decided_in_this_method": false}, "notes_on_the_results": {"notes": ["Part of Ce 5d lies far down, among the s bands, which pull its lower mark down to −12.8 eV, and can pull its centre too, which comes out at −4.62 eV, so neither is given as a value.", "The highest energy at which Cs 5p holds most of the states is −8.53 eV, and the next band begins 2.80 eV above that.", "The remaining notes are on the crystal's structure and ground state.", "The magnetic order is undecided, since the lowest states are too close to rank with confidence.", "The gap depends on the order: in r²SCAN+rVV10 and on the same k-points, another state, with opposed spins and no net moment, has a gap that is 0.10 eV wider."]}, "run_times": {"this_property": ["Our DFT code, r²SCAN+rVV10 single point with density of states (16 atoms, 192 k-points, 784-point k-mesh for the density of states, spin-polarised): 17 min on 16 vCPUs (Intel Xeon).", "Our DFT code, r²SCAN+rVV10 single point with density of states (16 atoms, 363 k-points, 784-point k-mesh for the density of states, spin-polarised): 22 min on 32 vCPUs (Intel Xeon).", "Together these used 16 vCPU-hours."]}}